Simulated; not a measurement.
{"formula": "MgCo6As2P2", "space_group": "Amm2", "property": "magnetic moments under pressure", "method": {"name": "r²SCAN, from cells of slightly less and more volume with the shape and atoms relaxed, at 0 K", "program": "dft", "known_error": "In our tests of r²SCAN on three strongly magnetic metals, the net moment's fall with pressure was within 12% of the measured one in two of them, but three times too small in YFe₂, and in 29 crystals whose d ln m/d ln V was 1 or more, another meta-GGA found no magnetic order in half, and typically differed by a factor of two in the rest."}, "notes": ["The remaining notes are on the crystal's structure and ground state.", "r²SCAN puts the magnetic metals Cr, Fe and Co too low in energy beside many of their compounds, so one that has been made can seem unstable, most of all where that element is among its competing phases.", "r²SCAN can give a metal moments that are too large, or that the real one lacks, and can choose the wrong order."], "caution": "The crystal's structure or ground state is in some doubt; see the notes after the results.", "structure": {"cell": {"a": 3.417, "b": 6.6, "c": 11.649}, "sites": [["Mg", "2a", 0, 0, 0], ["Co", "2a", 0, 0, 0.4563], ["Co", "2b", 0.5, 0, 0.7764], ["Co", "4d", 0, 0.1948, 0.2466], ["Co", "4e", 0.5, 0.2016, 0.5907], ["As", "4e", 0.5, 0.2282, 0.3952], ["P", "2a", 0, 0, 0.6512], ["P", "2b", 0.5, 0, 0.1738]], "relaxed_in": "r²SCAN", "starting_structure": "a calculated one from the Open Quantum Materials Database"}, "values": {"log_moment_slope_with_log_volume": 4.76, "hydrostatic_bulk_modulus_GPa": 177}, "ground_state": {"method": "r²SCAN", "program": "dft", "energy_above_hull_meV_per_atom": 48, "magnetic_order": "antiferromagnetic", "kind_of_order_is_decided_in_this_method": false}, "notes_on_the_results": {"notes": ["With 2% less and more volume (steps of 0.02 in ln V), and the shape and atoms relaxed, in the same magnetic order, the pressure changes by +3.75 and −3.34 GPa, which is a bulk modulus of 177 GPa. Each 1% of volume changes a by 0.37%, b by 0.29% and c by 0.34%.", "The integral of the spin density's size, which is 0.35 μB per atom, changes by −9.25% when squeezed and by +9.80% when stretched, so d ln m/d ln V is 4.76.", "The remaining notes are on the crystal's structure and ground state.", "The magnetic order is undecided, since the lowest states are too close to rank with confidence."]}, "run_times": {"this_property": ["r²SCAN relaxation in a fixed cell, 6 runs (22 atoms, 330 k-points, spin-polarised): from 1.7 min (2 steps) to 3.6 min (4 steps) on 16 vCPUs (Intel Xeon), summing to 15 min."]}}